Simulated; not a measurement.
{"property": "core-level binding energies and their shifts (XPS)", "surface": "bare Ta(110)", "species": "B2H6 (diborane), after a reaction on the surface. It is split into 2 × BH2 (bonded to the surface's Ta) and 2 × H (bonded to the surface's Ta). Within the adsorbate 4 B–H bonds opened.", "structure_from": "r²SCAN+rVV10 in our DFT code relaxed it, after a search with a learned potential. That search was for the whole adsorbate and met this product on the way, so other products may lie lower, and the barrier to it wasn't calculated. In that functional it lies at -5.26 eV from the clean slab and the free adsorbate.", "series": ["Core levels of the products of the adsorption of B2H6 on the close-packed faces of bare metals, changing the metal"], "slab": "The slab was cut from the bulk crystal, with 4 atomic layers. The lowest 2 are held at the bulk's places. Here its cell has 64 Ta, 2 B and 6 H in all, on 1.23 nm², which makes 0.81 of the added species per nm².", "definition": "A binding energy is the energy that takes one electron out of that atom's core shell, with the other electrons relaxed and the nuclei held, as in the main line of an X-ray photoelectron spectrum (XPS). It counts from the Fermi level. For a shift from a gas, the clean face's work function is added. A shift is this line less the other, so that a positive one is a higher binding energy. Its initial-state part is the change in the depth of the shell's Kohn–Sham level without a hole, and its final-state part is the rest, which is negative where the hole is better screened. Satellites, multiplets and vibrations are left out.", "method": "Plane-wave PAW DFT in VASP 6.6.1, in r²SCAN, RPBE and PBEsol, all on that one structure, with a cutoff of 450 eV, real-space projectors, Gaussian smearing of 0.15 eV, a shifted 3×3 mesh, and the Coulomb kernel cut off across the vacuum. The PAW files are Ta_pv, B and H. Each energy is the difference of two self-consistent total energies, with and without the hole (ΔSCF). The hole is spherical and has no spin, and the rest of the core is frozen. The runs have no spin. The electron goes to the Fermi level. Our own classical correction, for a charge and its mirror image with the calculated dipole, takes out the repulsion of the hole's periodic images. Charges are Bader's, from critic2, and count the hole's own. They're only a rough guide to a shift, since a hole makes its atom's basin swell, and the border between two atoms of one element moves easily. So a species' gain of Bader electrons overstates what the hole draws from the slab, most of all where its atom is bonded to the surface. A bond here is a distance within about 0.4 Å of the sum of two covalent radii.", "scale": "The calculation gives only differences, so each functional is made to match one measured line of each element, which no shift depends on: B 1s at 199.98 eV in BCl3 gas (as given by Beach, 1985); Ta 4f7/2 at 21.6 eV from the Fermi level in tantalum (as given by the X-Ray Data Booklet).", "known_errors": "Our lab check was on faces of metals, clean and with atoms or small molecules. r²SCAN missed 19 measured shifts of the substrate's own top atoms by 0.07 eV on average, or 20% of their mean size (RPBE by 0.06 eV and PBEsol by 0.06 eV), and by 0.1 at most, and had the right sign in 15 of the 15 of 0.2 eV or more. It missed 34 binding energies by 0.20 eV on average, or 0.05% (RPBE by 0.26 eV and PBEsol by 0.27 eV), and by 0.7 at most. In a change of those from one species or surface to another it missed by 0.29 eV, or 23% of the changes' mean size. That met our own marks. It had no case like this one, with such a species on this sort of substrate, so these values' errors may be larger. On the molecules by which we chose the PAW files, r²SCAN's shifts differed on average from those of all-electron PySCF, whose whole core relaxes, by 0.10 eV for B (3%; 5 molecules; 0.12 eV in the final-state part alone) and 0.19 eV for Ta (6%; 3 molecules; 0.07 eV in the final-state part alone). In tests on Al, Cu or Ru, a line moved by 0.02 eV on average and 0.07 at most with the holes twice as far apart, at the same coverage (6 holes, in PBEsol); by 0.01 eV on average and 0.02 at most with a finer k-mesh (6 holes, in PBEsol); by 0.04 eV on average and 0.14 at most with a cutoff of 600 eV and exact projectors (6 holes, in r²SCAN). At the top of a tall species the holes' distance moved one by 0.11 eV. No thicker slab of a metal was tested. No shift of a surface species from a free molecule was checked against measurements, and such a one also has the error of the face's vacuum level. The lines are for this coverage, and include the field of the species in the other cells. In three PBEsol tests outside metals, a quarter of the coverage moved a line by 0.14 to 0.37 eV, or 14 to 27% of the species' change to the vacuum level. A line also depends on its structure: bonds 0.02 Å shorter moved one molecule's Hf 4f by 0.22 eV.", "substrate": {"about": "Its own lines are of a hole in a supercell of 64 atoms of the bulk crystal, at the slab's calculated lattice. The scales' crystals have lattices of their own, so even a pure metal's line can differ a little from the one that sets its scale.", "binding_energy_eV": {"Ta 4f7/2": {"r²SCAN": 21.57, "RPBE": 21.57, "PBEsol": 21.57}}, "clean_face's_work_function_eV": {"r²SCAN": 4.89, "RPBE": 4.66, "PBEsol": 4.88}, "work_function_with_the_species_in_r²SCAN_eV": 4.86}, "lines": [{"line": "B 1s", "atom": "B1", "which_is": "B in B2H4, bonded to 2 H and B, and to 3 Ta of the surface", "atoms_like_it_with_itself": 2, "bond_lengths_ang": {"H": [1.2, 1.33], "B": [1.88], "surface Ta": [2.28, 2.46, 2.47]}, "height_over_the_clean_face's_outermost_heavy_atom_ang": 1.6, "binding_energy_eV": {"r²SCAN": 187.67, "RPBE": 188.15, "PBEsol": 188.11}, "shifts": [{"from": "free B2H6's B bonded to 4 H and B", "eV": {"r²SCAN": -4.24, "RPBE": -4.3, "PBEsol": -4.02}, "initial-state_part_in_r²SCAN_eV": -0.19, "final-state_part_in_r²SCAN_eV": -4.05}], "in_r²SCAN": {"bader_charge_without_and_with_the_hole_e": [0.33, -1.01], "species'_gain_of_bader_electrons_with_the_hole": 0.93, "correction_for_the_hole's_images_already_included_eV": 0.0}}, {"line": "Ta 4f7/2", "atom": "Ta2", "which_is": "surface Ta bonded to H and 10 Ta, and to 2 B of the species", "atoms_like_it_with_itself": 2, "bond_lengths_ang": {"H": [1.95], "Ta": "2.80 to 3.36", "species B": [2.28, 2.46]}, "height_over_the_clean_face's_outermost_heavy_atom_ang": 0.0, "binding_energy_eV": {"r²SCAN": 21.93, "RPBE": 21.91, "PBEsol": 21.89}, "shifts": [{"from": "the substrate's own line", "eV": {"r²SCAN": 0.37, "RPBE": 0.34, "PBEsol": 0.32}, "initial-state_part_in_r²SCAN_eV": 0.36, "final-state_part_in_r²SCAN_eV": 0.01}], "in_r²SCAN": {"bader_charge_without_and_with_the_hole_e": [0.44, -0.31], "correction_for_the_hole's_images_already_included_eV": 0.0}}, {"line": "Ta 4f7/2", "atom": "Ta3", "which_is": "surface Ta bonded to H and 10 Ta", "atoms_like_it_with_itself": 4, "bond_lengths_ang": {"H": [2.02], "Ta": "2.78 to 3.28"}, "height_over_the_clean_face's_outermost_heavy_atom_ang": 0.0, "binding_energy_eV": {"r²SCAN": 22.02, "RPBE": 21.99, "PBEsol": 21.99}, "shifts": [{"from": "the substrate's own line", "eV": {"r²SCAN": 0.45, "RPBE": 0.42, "PBEsol": 0.42}, "initial-state_part_in_r²SCAN_eV": 0.56, "final-state_part_in_r²SCAN_eV": -0.11}], "in_r²SCAN": {"bader_charge_without_and_with_the_hole_e": [0.11, -0.59], "range_of_the_like_atoms'_initial-state_shifts_from_this_one_eV": [0.0, 0.15], "correction_for_the_hole's_images_already_included_eV": 0.0}}, {"line": "Ta 4f7/2", "atom": "Ta4", "which_is": "surface Ta bonded to H and 10 Ta, and to B of the species", "atoms_like_it_with_itself": 2, "bond_lengths_ang": {"H": [2.03], "Ta": "2.80 to 3.36", "species B": [2.46]}, "height_over_the_clean_face's_outermost_heavy_atom_ang": 0.0, "binding_energy_eV": {"r²SCAN": 21.89, "RPBE": 21.87, "PBEsol": 21.87}, "shifts": [{"from": "the substrate's own line", "eV": {"r²SCAN": 0.32, "RPBE": 0.31, "PBEsol": 0.3}, "initial-state_part_in_r²SCAN_eV": 0.35, "final-state_part_in_r²SCAN_eV": -0.03}], "in_r²SCAN": {"bader_charge_without_and_with_the_hole_e": [0.33, -0.4], "correction_for_the_hole's_images_already_included_eV": 0.0}}], "agreement_of_the_functionals": {"shifts_whose_sign_they_agree_on": 4, "shifts_whose_sign_they_disagree_on": 0, "their_mean_span": "0.09 eV, or 7% of the shifts' mean size"}, "clean_face's_top_atoms'_binding_energies_in_r²SCAN_eV": ["Ta bonded to 10 Ta, 0.0 Å deep: 21.91", "Ta bonded to 14 Ta, 2.2 Å deep: 21.58"], "structure": {"about": "In Å, with z along the outward normal. The atoms with lines are numbered, and the rest of the species and the slab's nearest atoms follow.", "cell_ang": [[11.41, 0.0, 0.0], [-3.803, 10.757, 0.0], [0.0, 0.0, 20.0]], "atoms": ["B1 0.00 0.00 0.00", "Ta2 -1.63 0.90 -1.60", "Ta3 -3.50 6.32 -1.62", "Ta4 0.39 3.59 -1.60", "H 1.32 -0.09 0.05", "H -0.34 -0.61 0.98", "B -0.31 1.85 0.00", "H 0.02 2.47 0.98", "H -1.64 1.95 0.03", "Ta 1.33 0.94 -1.60", "H -3.09 7.99 -0.57", "H -1.01 4.61 -0.57", "Ta -2.51 3.62 -1.56", "Ta -0.70 -1.74 -1.60", "Ta 2.21 -1.77 -1.56", "Ta -2.52 7.65 -3.85", "Ta -4.43 4.95 -3.88", "Ta -0.61 2.28 -3.87", "Ta 1.28 4.95 -3.88", "Ta -2.56 -0.43 -3.92", "Ta 3.23 3.58 -1.66", "Ta -4.48 0.96 -1.63", "Ta -6.36 6.30 -1.65", "Ta -0.61 6.29 -1.62", "Ta -3.48 2.27 -3.87", "Ta -5.39 7.65 -3.88", "Ta -1.59 4.96 -3.85", "Ta 2.25 2.27 -3.92", "Ta -3.53 -1.73 -1.66", "Ta -5.36 3.64 -1.64", "Ta 0.31 -0.43 -3.87", "Ta 2.25 6.30 -1.65", "Ta -7.23 0.88 -1.63"]}, "run_times": ["the ground state of a slab in VASP, in PBEsol and then RPBE and then r²SCAN (72 atoms): 1,542 s on 16 vCPUs (AMD EPYC).", "a core hole of a slab in VASP, in PBEsol and then RPBE and then r²SCAN, 4 runs (72 atoms): 1,996 to 2,690 s each on 16 vCPUs (AMD EPYC, Intel Xeon)."]}